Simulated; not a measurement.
{"formula": "V2Ni3Pd4", "space_group": "C2/m", "property": "altermagnetism and spin splitting", "method": {"name": "r²SCAN", "program": "dft", "known_error": "Its classing of a given order agreed with a second analysis for all 137 antiferromagnets in our tests, so it is as sure as the calculated order and structure."}, "caution": "The crystal's structure or ground state is in some doubt; see the notes after the results.", "values": {"is_altermagnet": false, "largest_spin_moment_within_a_sphere_μB": 0.92}, "structure": {"cell": {"a": 8.4, "b": 3.726, "c": 7.858, "beta": 108.24}, "sites": [["V", "4i", 0.326, 0, 0.7646], ["Ni", "2a", 0, 0, 0], ["Ni", "4i", 0.3292, 0, 0.4477], ["Pd", "4i", 0.0087, 0, 0.3347], ["Pd", "4i", 0.3351, 0, 0.1109]], "relaxed_in": "r²SCAN", "starting_structure": "a calculated one from the Alexandria database"}, "ground_state": {"method": "r²SCAN", "program": "dft", "energy_above_hull_meV_per_atom": 72, "magnetic_order": "antiferromagnetic"}, "notes_on_the_results": {"notes": ["In the calculated order, spins are opposed in all of the V–V pairs at 3.73 Å and in all at 3.93 Å. The real crystal's pattern can be another.", "It isn't an altermagnet, since a translation takes one spin's atoms to the other's, which makes the two spins' bands the same at every k-point. None of the orders that were searched is one.", "The remaining notes are on the crystal's structure and ground state.", "Only some starts reach its moments, and DFT often gives such a metal moments that the real one lacks, so this one's may not be real."]}}